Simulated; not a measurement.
{"formula": "MnGa2S4", "space_group": "I-4", "property": "surface energy and band edges", "of": {"face": "(1 0 0)", "termination": "half a plane of S, with half a plane of S at 0.11 Å and MnGa2 at 1.42 Å beneath it as cut"}, "method": {"name": "r²SCAN on a slab, with HSE06 for the band edges that are marked so", "program": "dft", "known_error": "Magnets with a gap are untested, and on ten faces of other crystals ionisation energies were on average 0.8 eV too low in r²SCAN and 0.4 eV off in HSE06, and up to 1.7 and 1.1 too low."}, "notes": ["The slab was started in the crystal's magnetic order, and no other was tried at the face.", "The band edges are the crystal's own, and leave out the face's states in the gap.", "The moments are sizes, for each element's outermost atoms, however deep those lie. Each is within a sphere whose radius is about 0.4 of its atom's shortest bond, so a change in that bond at the face changes the value by that alone.", "The cut isn't flat, but goes round some atoms.", "The cut breaks 3.6 Ga–S (2.29 Å) and 3.6 Mn–S (2.42 Å) bonds per nm², for the two new faces together.", "The slab's atoms weren't shaken in DFT, so any distortion that orders the orbitals at the face may have been missed. In our tests with a U on six faces whose ions have a choice of orbitals, shaking lowered two surface energies, by 12 and 23%.", "The slab is bare and stoichiometric. A learned potential (PET-OMat) chose its cut and starting positions, from which r²SCAN relaxed it, with its middle held. A reconstruction may have been missed.", "The remaining notes are on the crystal's structure and ground state.", "r²SCAN can choose the wrong magnetic order, or give one to a crystal that really has none."], "caution": "The crystal's structure or ground state is in some doubt; see the notes after the results.", "values": {"surface_energy_J_per_m2": 0.64, "ionisation_energy_eV": 7.04, "electron_affinity_eV": 4.51, "ionisation_energy_hse06_eV": 7.66, "electron_affinity_hse06_eV": 4.14, "gap_at_face_eV": 1.78, "filled_surface_states_above_valence_top_eV": 0.75, "tensile_surface_stress_averaged_over_directions_N_per_m": -0.1, "outer_atoms_move_out_from_slab_middle_A": {"S": 0.14}, "moment_within_spheres_of_topmost_atoms_μB": {"Mn": 4.1}, "their_moment_within_spheres_in_the_crystal_μB": {"Mn": 4.2}}, "structure": {"cell": {"a": 5.457, "c": 10.281}, "sites": [["Mn", "2a", 0, 0, 0], ["Ga", "2b", 0, 0, 0.5], ["Ga", "2c", 0, 0.5, 0.25], ["S", "8g", 0.2394, 0.24, 0.369]], "relaxed_in": "r²SCAN", "starting_structure": "a calculated one from the Materials Project", "slab": {"atoms": 84, "thickness_A": 16.4, "surface_cell": {"a": 10.91, "b": 11.64, "gamma": 118.0}}}, "ground_state": {"method": "r²SCAN", "program": "dft", "energy_above_hull_meV_per_atom": 0, "magnetic_order": "antiferromagnetic"}, "notes_on_the_results": {"notes": ["The remaining notes are on the crystal's structure and ground state.", "Without a U, the gap in r²SCAN of a compound with moments on an open d shell can be several times too narrow."]}, "run_times": {"this_property": ["The learned potential PET-OMat, first guess at the structure, which DFT may not use (14 atoms): 12 s on 4 vCPUs (AMD EPYC).", "The learned potential PET-OMat, screening and relaxations of candidate slabs, 6 runs (at most 96 atoms): from 47 s (1 face) to 3.4 min (13 faces) on 16 vCPUs, summing to 10 min.", "r²SCAN single point, 26 runs (spin-polarised): from 9 s (14 atoms, 48 k-points) to 5.4 min (140 atoms, 4 k-points, cell with vacuum) on 16 vCPUs (AMD EPYC), summing to 42 min.", "r²SCAN single point, 4 runs (spin-polarised, cell with vacuum): from 3.5 min (70 atoms, 45 k-points) to 20 min (140 atoms, 30 k-points) on 32 vCPUs, summing to 34 min.", "r²SCAN single point (14 atoms, 36 k-points, spin-polarised): 20 s on 4 vCPUs (AMD EPYC 9R45).", "r²SCAN relaxation in a fixed cell, 4 runs (4 k-points, spin-polarised, cell with vacuum): from 84 s (56 atoms, 5 steps) to 5.1 min (126 atoms, 5 steps) on 16 vCPUs (AMD EPYC), summing to 11 min.", "r²SCAN single point with band energies, 2 runs (4 k-points, bands at 14 k-points, spin-polarised, cell with vacuum): 5.1 min (84 atoms) and 10 min (126 atoms) on 16 vCPUs (AMD EPYC).", "r²SCAN single point with band energies (14 atoms, 24 k-points, bands at 1 k-point, spin-polarised): 16 s on 4 vCPUs (AMD EPYC).", "HSE06 single point with band energies (14 atoms, 24 k-points, bands at 3 k-points, spin-polarised): 67 s on 16 vCPUs (AMD EPYC).", "HSE06 single point, 2 runs (spin-polarised, cell with vacuum): 48 min (84 atoms, 2 k-points) and 70 min (56 atoms, 4 k-points) on 32 vCPUs.", "Together these used 102 vCPU-hours.", "These runs were for 8 cuts of its faces together."]}}